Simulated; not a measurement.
{"material": "Cmcm Fe₃Al₂Si₄(010) on P2₁/m Ta₂Se₃(10-1)", "family": "joints between two conductors", "design": {"substrate": "Ta2Se3", "film": "Fe3Al2Si4", "fit": 1}, "method": "One abrupt interface between two stoichiometric slabs in vacuum, at 0 K, with the film strained to the substrate. Indices are on the axes of each space group's standard setting. Each crystal was relaxed beforehand in r²SCAN+rVV10 in VASP. The learned potential PET-MAD ranked its faces and endings, and with D3 chose the arrangement, and but for magnetic metals and some other magnets set the film's thinning and inner displacements and each slab's far face, which DFT holds as they are. r²SCAN+rVV10 in our DFT code (PAW, 480 eV, dipole correction) relaxed up to 6 Å on each side of the interface, and the same atoms of each slab alone, for up to three pairs of endings. The values are those of the pair with the highest work of separation less the cost of its two cuts, which is the potential's less what the bare slabs gain in DFT.", "check_against_measurements": {"summary": "The works were compared with published values for 30 pairs. The 6 pairs of solid elements, whose values rest on estimated surface energies, were 0.27 J/m² off (root mean square), but the 24 of a metal on a carbide, nitride or boride, mostly measured as liquid drops and then raised by 28% (the median by which the solid metals' calculated surface energies exceed their liquids' measured surface tensions), were 1.3 J/m² too high on average, and their differences hardly beat predicting none (1.15 against 1.26 J/m²). The work functions of 41 faces, nearly all of elements, were 0.31 eV off, and 0.11 eV too low on average. Works between other compounds, and the distance, are unchecked. About a fifth of the library was added after this comparison: most of its magnets, ordered alloys and semimetals, every crystal of over 24 atoms, and those with Pr, Nd or a noble gas.", "properties": {"work of separation": {"bar": "missed, with an error in a change of 1.18 J/m², against a bar of 0.45 and 1.44 for predicting no change", "least_change_taken_as_resolved": "1.45 J/m²"}, "contact potential": {"bar": "missed, with an error in a change of 0.41 eV, against a bar of 0.30 and 0.82 for predicting no change", "least_change_taken_as_resolved": "0.45 eV"}}}, "warnings": ["Nothing tests how far the two crystals would react in time, or whether this interface could be grown. Other faces, endings or oxygen contents can give very different values."], "substrate": {"formula": "Ta2Se3", "space_group": "P2_1/m", "lattice_lengths_A": [6.552, 3.415, 9.216], "face": "(10-1)", "cells_in_the_ending": 1, "outer_planes_before_relaxing": "Se₂, Se at 0.5 Å, Ta at 0.8 Å, Ta₂ at 1.8 Å", "on_the_relaxed_bare_face": "each element's outermost atom lies at a depth of 0.0 Å for Se and 1.0 Å for Ta", "bare_work_function_eV": 4.58}, "film": {"formula": "Fe3Al2Si4", "space_group": "Cmcm", "lattice_lengths_A": [3.621, 12.104, 9.961], "face": "(010)", "cells_in_the_ending": 1, "outer_planes_before_relaxing": "Al₂Si, Fe₃ at 1.2 Å, Si₂ at 1.6 Å, Si₂ at 2.5 Å", "on_the_relaxed_bare_face": "each element's outermost atom lies at a depth of 0.0 Å for Si, 0.1 Å for Al and 1.2 Å for Fe", "note": "The lattice lengths are the unstrained crystal's, and the bare levels the strained film's.", "bare_work_function_eV": 3.72}, "fit": "3 cells of Fe₃Al₂Si₄(010) on 3 of Ta₂Se₃(10-1), with [10-1] along [010], in 101.5 Å² and 168 atoms; the film is strained by −2.2% and −4.0% in the plane and +2.4% along its normal", "values": {"work_of_separation_J_per_m2": 1.27, "shortest_distance_across_A": 2.42, "contact_potential_eV": -0.85}, "standard_errors": {}, "definitions": {"work_of_separation_J_per_m2": "The energy to part the interface into two relaxed slabs, with the film still strained.", "shortest_distance_across_A": "The shortest distance between an atom of the substrate and one of the film.", "contact_potential_eV": "The film's work function less the substrate's, on the bare faces that join."}, "search": ["the learned potential PET-MAD, with D3's dispersion, relaxed 30 placings of 3 pairs of endings, and has a work of separation of 1.37 J/m² for this one", "Ta₂Se₃ ends, before relaxing and in one cell of its face, in Se₂, Se at 0.5 Å, Ta at 0.8 Å, Ta₂ at 1.8 Å", "Fe₃Al₂Si₄ ends, before relaxing and in one cell of its face, in Al₂Si, Fe₃ at 1.2 Å, Si₂ at 1.6 Å, Si₂ at 2.5 Å"], "other_endings": ["in the same DFT with Fe₃Al₂Si₄ ending in Al₂, Fe₃ at 1.1 Å, Si₂ at 1.5 Å, Si₂ at 2.3 Å, which ranks 0.37 J/m² behind: contact potential −0.39 eV and work of separation 1.02 J/m², with a bare work function of 4.19 eV for Fe₃Al₂Si₄ and Al–Se nearest across (its joined cell's furthest atom, of Se, moved 0.64 Å)", "in the same DFT with Fe₃Al₂Si₄ ending in Si, Al₂Si at 1.2 Å, Fe₃ at 2.4 Å, Si₂ at 2.7 Å, which ranks 0.89 J/m² behind: contact potential +0.42 eV and work of separation 0.49 J/m², with a bare work function of 4.99 eV for Fe₃Al₂Si₄ and Si–Se nearest across (its joined cell's furthest atom, of Si, moved 0.63 Å)"], "bonding": "shortest distance across 2.42 Å (Si–Se, the film's atom first); contacts within 1.17 times their covalent radii and 0.7 Å of both atoms' shortest: Si–Se 2.0 per nm² at 2.42–2.46 Å, Al–Se 4.9 per nm² at 2.44–2.78 Å, Si–Ta 1.0 per nm² at 2.72 Å, Al–Ta 2.0 per nm² at 3.14–3.37 Å", "structure": {"cell_A": [[-10.245, 0.0, 0.0], [-3.415, -9.912, 0.0], [0.0, 0.0, 35.84]], "symbols": "Se Se Se Ta Ta Ta Ta Se Se Se Se Se Se Ta Ta Ta Ta Se Se Se Se Se Se Ta Ta Ta Ta Se Se Se Se Se Se Ta Ta Ta Ta Se Se Se Se Se Se Ta Ta Ta Ta Se Se Se Se Se Se Ta Ta Ta Ta Se Se Se Si Al Al Fe Fe Fe Si Si Si Si Si Si Fe Fe Fe Al Al Si Si Al Al Fe Fe Fe Si Si Si Si Si Si Fe Fe Fe Al Al Si Si Al Al Fe Fe Fe Si Si Si Si Si Si Fe Fe Fe Al Al Si Si Al Al Fe Fe Fe Si Si Si Si Si Si Fe Fe Fe Al Al Si Si Al Al Fe Fe Fe Si Si Si Si Si Si Fe Fe Fe Al Al Si Si Al Al Fe Fe Fe Si Si Si Si Si Si Fe Fe Fe Al Al Si", "substrate_atoms": 60, "positions_from_the_learned_potential_A": [[-9.39, -0.27, 6.66], [-7.68, -3.5, 6.53], [-9.39, -6.49, 6.95], [-7.68, -8.33, 7.47], [-7.68, -1.62, 8.24], [-9.39, -4.1, 8.35], [-9.39, -7.3, 9.49], [-7.68, -9.21, 9.82], [-9.39, -2.21, 10.03], [-7.68, -5.31, 10.13], [-9.38, -7.4, 12.43], [-7.68, -0.67, 12.51], [-9.38, -3.55, 12.92], [-7.68, -5.43, 13.2], [-7.65, -8.7, 14.13], [-9.41, -1.19, 14.3], [-9.32, -4.45, 15.35], [-7.68, -6.42, 15.57], [-9.39, -9.2, 15.97], [-7.66, -2.38, 15.96], [-5.97, -0.27, 6.66], [-4.26, -3.5, 6.53], [-5.97, -6.49, 6.95], [-4.26, -8.33, 7.47], [-4.27, -1.62, 8.24], [-5.97, -4.1, 8.35], [-5.97, -7.3, 9.49], [-4.26, -9.21, 9.82], [-5.97, -2.21, 10.03], [-4.26, -5.31, 10.13], [-5.98, -7.4, 12.43], [-4.25, -0.71, 12.49], [-5.97, -3.55, 12.93], [-4.29, -5.44, 13.25], [-4.36, -8.66, 14.18], [-5.96, -1.19, 14.29], [-6.07, -4.46, 15.35], [-4.28, -6.35, 15.67], [-6.02, -9.31, 16.02], [-4.24, -2.56, 15.92], [-2.56, -0.27, 6.66], [-11.09, -3.5, 6.53], [-2.56, -6.49, 6.95], [-11.09, -8.33, 7.47], [-0.85, -1.62, 8.24], [-2.56, -4.1, 8.35], [-2.56, -7.3, 9.49], [-11.09, -9.21, 9.82], [-2.56, -2.21, 10.03], [-11.09, -5.31, 10.13], [-2.57, -7.39, 12.47], [-0.85, -0.65, 12.5], [-2.55, -3.6, 12.92], [-11.07, -5.45, 13.23], [-11.04, -8.65, 14.14], [-2.54, -1.22, 14.29], [-2.49, -4.55, 15.34], [-10.99, -6.37, 15.66], [-12.81, -9.18, 15.91], [-11.06, -2.48, 15.92], [-6.19, -3.77, 29.31], [-11.19, -7.53, 29.19], [-3.5, -6.6, 29.18], [-11.9, -5.41, 28.08], [-5.64, -5.83, 28.04], [-7.91, -4.99, 28.05], [-3.78, -4.64, 27.7], [-9.77, -6.18, 27.7], [-7.35, -7.06, 26.96], [-12.47, -7.07, 26.67], [-4.65, -6.18, 25.99], [-8.89, -4.64, 26.0], [-2.79, -4.99, 25.58], [-10.76, -5.83, 25.58], [-6.77, -5.41, 25.53], [-7.5, -3.29, 24.45], [-4.91, -4.23, 24.45], [-12.46, -7.07, 24.32], [-6.77, -5.42, 23.19], [-11.73, -9.17, 23.04], [-4.07, -8.23, 23.06], [-12.45, -7.01, 21.97], [-6.21, -7.46, 21.93], [-8.48, -6.63, 21.9], [-4.33, -6.29, 21.5], [-10.33, -7.82, 21.47], [-6.78, -5.41, 20.84], [-11.85, -5.42, 20.38], [-4.1, -4.56, 19.79], [-8.3, -3.03, 19.78], [-3.33, -6.69, 19.45], [-11.32, -7.49, 19.45], [-7.32, -7.02, 19.42], [-8.1, -4.92, 18.03], [-5.45, -5.91, 18.14], [-12.91, -8.8, 18.27], [-7.32, -7.07, 29.31], [-8.91, -0.93, 29.19], [-4.63, -9.9, 29.18], [-13.04, -8.72, 28.08], [-6.78, -9.14, 28.04], [-9.04, -8.3, 28.05], [-4.91, -7.94, 27.7], [-10.91, -9.49, 27.7], [-5.07, -0.46, 26.96], [-10.19, -0.46, 26.67], [-5.79, -9.49, 25.99], [-10.03, -7.95, 26.0], [-3.93, -8.3, 25.58], [-11.9, -9.14, 25.58], [-7.91, -8.72, 25.53], [-8.64, -6.6, 24.45], [-6.05, -7.53, 24.45], [-10.19, -0.46, 24.32], [-7.91, -8.72, 23.17], [-9.47, -2.6, 23.05], [-1.81, -1.65, 23.05], [-10.19, -0.46, 22.0], [-3.94, -0.87, 21.94], [-6.21, -0.03, 21.92], [-5.49, -9.58, 21.54], [-8.05, -1.25, 21.52], [-7.91, -8.68, 20.81], [-13.0, -8.71, 20.63], [-5.23, -7.81, 19.79], [-9.44, -6.26, 19.72], [-1.03, -0.01, 19.54], [-9.09, -0.91, 19.53], [-5.07, -0.47, 19.5], [-9.19, -8.27, 18.28], [-6.63, -9.18, 18.34], [-0.75, -1.97, 18.29], [-5.05, -0.46, 29.31], [-10.05, -4.23, 29.19], [-2.36, -3.29, 29.18], [-10.76, -2.11, 28.08], [-4.5, -2.53, 28.04], [-6.77, -1.69, 28.05], [-2.64, -1.34, 27.7], [-8.63, -2.88, 27.7], [-6.21, -3.76, 26.96], [-11.33, -3.76, 26.67], [-3.51, -2.88, 25.99], [-7.75, -1.34, 26.0], [-1.65, -1.69, 25.58], [-9.62, -2.53, 25.58], [-5.64, -2.11, 25.53], [-9.78, -9.9, 24.45], [-3.77, -0.92, 24.45], [-11.32, -3.76, 24.32], [-5.63, -2.11, 23.17], [-10.59, -5.88, 23.05], [-2.96, -4.95, 23.06], [-11.36, -3.82, 21.98], [-5.08, -4.2, 21.92], [-7.35, -3.37, 21.92], [-3.24, -2.99, 21.53], [-9.24, -4.53, 21.46], [-5.66, -2.15, 20.81], [-10.73, -2.14, 20.64], [-2.93, -1.2, 19.84], [-10.62, -9.61, 19.78], [-2.21, -3.31, 19.54], [-10.21, -4.13, 19.4], [-6.21, -3.83, 19.38], [-6.96, -1.66, 18.28], [-4.35, -2.53, 18.34], [-2.27, -5.05, 18.03]], "relaxed_positions_A": [[-9.39, -0.27, 6.66], [-7.68, -3.5, 6.53], [-9.39, -6.49, 6.95], [-7.68, -8.33, 7.47], [-7.68, -1.62, 8.24], [-9.39, -4.1, 8.35], [-9.39, -7.3, 9.49], [-7.68, -9.21, 9.82], [-9.39, -2.21, 10.03], [-7.68, -5.31, 10.13], [-9.38, -7.39, 12.46], [-7.67, -0.68, 12.55], [-9.4, -3.56, 12.94], [-7.69, -5.41, 13.27], [-7.68, -8.68, 14.16], [-9.41, -1.2, 14.34], [-9.38, -4.46, 15.38], [-7.67, -6.37, 15.67], [-9.39, -9.2, 16.01], [-7.67, -2.41, 15.98], [-5.97, -0.27, 6.66], [-4.26, -3.5, 6.53], [-5.97, -6.49, 6.95], [-4.26, -8.33, 7.47], [-4.27, -1.62, 8.24], [-5.97, -4.1, 8.35], [-5.97, -7.3, 9.49], [-4.26, -9.21, 9.82], [-5.97, -2.21, 10.03], [-4.26, -5.31, 10.13], [-5.99, -7.39, 12.46], [-4.25, -0.68, 12.5], [-5.96, -3.57, 12.91], [-4.29, -5.45, 13.3], [-4.35, -8.66, 14.21], [-5.92, -1.22, 14.33], [-6.01, -4.45, 15.32], [-4.28, -6.34, 15.77], [-6.02, -9.29, 16.04], [-4.23, -2.56, 15.95], [-2.56, -0.27, 6.66], [-11.09, -3.5, 6.53], [-2.56, -6.49, 6.95], [-11.09, -8.33, 7.47], [-0.85, -1.62, 8.24], [-2.56, -4.1, 8.35], [-2.56, -7.3, 9.49], [-11.09, -9.21, 9.82], [-2.56, -2.21, 10.03], [-11.09, -5.31, 10.13], [-2.57, -7.39, 12.5], [-0.86, -0.66, 12.54], [-2.56, -3.6, 12.94], [-11.09, -5.46, 13.3], [-11.04, -8.65, 14.17], [-2.58, -1.23, 14.33], [-2.49, -4.55, 15.39], [-11.01, -6.39, 15.73], [-12.81, -9.18, 15.97], [-11.09, -2.48, 15.98], [-6.18, -3.82, 29.45], [-11.19, -7.58, 29.32], [-3.49, -6.65, 29.32], [-11.89, -5.46, 28.21], [-5.64, -5.89, 28.18], [-7.9, -5.04, 28.18], [-3.77, -4.69, 27.84], [-9.77, -6.24, 27.84], [-7.34, -7.11, 27.1], [-12.46, -7.12, 26.81], [-4.65, -6.24, 26.13], [-8.89, -4.69, 26.13], [-2.79, -5.05, 25.72], [-10.76, -5.88, 25.72], [-6.77, -5.46, 25.66], [-7.5, -3.34, 24.59], [-4.91, -4.28, 24.59], [-12.46, -7.12, 24.46], [-6.77, -5.47, 23.29], [-11.73, -9.21, 23.15], [-4.06, -8.27, 23.16], [-12.42, -7.0, 22.1], [-6.21, -7.52, 22.03], [-8.47, -6.69, 22.0], [-4.3, -6.35, 21.56], [-10.35, -7.87, 21.56], [-6.77, -5.47, 20.9], [-11.87, -5.48, 20.38], [-4.08, -4.61, 19.87], [-8.29, -3.08, 19.87], [-3.36, -6.76, 19.5], [-11.34, -7.57, 19.54], [-7.35, -7.12, 19.53], [-8.09, -5.0, 18.19], [-5.46, -5.98, 18.27], [-12.84, -8.9, 18.37], [-7.32, -7.12, 29.45], [-8.91, -0.98, 29.32], [-4.63, -9.95, 29.32], [-13.03, -8.77, 28.21], [-6.78, -9.19, 28.18], [-9.04, -8.35, 28.18], [-4.91, -7.99, 27.84], [-10.91, -9.54, 27.84], [-5.07, -0.51, 27.1], [-10.19, -0.51, 26.81], [-5.79, -9.54, 26.13], [-10.03, -8.0, 26.13], [-3.93, -8.35, 25.72], [-11.89, -9.19, 25.72], [-7.91, -8.77, 25.66], [-8.64, -6.65, 24.59], [-6.04, -7.58, 24.59], [-10.18, -0.51, 24.46], [-7.91, -8.77, 23.3], [-9.48, -2.66, 23.15], [-1.81, -1.72, 23.16], [-10.18, -0.51, 22.14], [-3.93, -0.92, 22.04], [-6.21, -0.09, 22.03], [-5.46, -9.64, 21.63], [-8.08, -1.29, 21.61], [-7.92, -8.76, 20.93], [-13.0, -8.75, 20.78], [-5.25, -7.87, 19.88], [-9.47, -6.33, 19.79], [-1.01, -0.03, 19.61], [-9.11, -1.0, 19.59], [-5.08, -0.53, 19.58], [-9.23, -8.34, 18.36], [-6.64, -9.23, 18.4], [-0.75, -2.02, 18.39], [-5.04, -0.51, 29.45], [-10.05, -4.28, 29.32], [-2.36, -3.35, 29.32], [-10.76, -2.16, 28.21], [-4.5, -2.58, 28.18], [-6.76, -1.74, 28.18], [-2.64, -1.39, 27.84], [-8.63, -2.93, 27.84], [-6.21, -3.81, 27.1], [-11.33, -3.81, 26.81], [-3.51, -2.93, 26.13], [-7.75, -1.39, 26.13], [-1.65, -1.74, 25.72], [-9.62, -2.58, 25.72], [-5.63, -2.16, 25.66], [-9.77, -9.95, 24.59], [-3.77, -0.98, 24.59], [-11.32, -3.81, 24.46], [-5.64, -2.15, 23.3], [-10.57, -5.94, 23.17], [-2.97, -5.0, 23.18], [-11.36, -3.93, 22.06], [-5.08, -4.24, 22.01], [-7.34, -3.42, 22.02], [-3.22, -3.05, 21.6], [-9.23, -4.6, 21.54], [-5.65, -2.19, 20.93], [-10.77, -2.18, 20.78], [-2.92, -1.24, 19.91], [-10.64, -9.68, 19.87], [-2.21, -3.35, 19.61], [-10.18, -4.17, 19.47], [-6.19, -3.85, 19.48], [-6.98, -1.7, 18.32], [-4.34, -2.57, 18.4], [-2.33, -5.07, 18.05]], "largest_force_eV_per_A": 0.044}, "run_times": ["structure search with the learned potential PET-MAD and D3 (168 atoms): 310 s on 16 vCPUs (Intel Xeon).", "r²SCAN+rVV10 relaxation of a slab in our DFT code, 7 runs (60 to 168 atoms): 79 to 865 s each on 16 vCPUs (AMD EPYC).", "r²SCAN+rVV10 single point of a slab in our DFT code, 7 runs (60 to 168 atoms): 91 to 575 s each on 16 vCPUs (AMD EPYC)."]}